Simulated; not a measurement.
{"formula": "CeNi4Si", "space_group": "Cmmm", "property": "relaxed structure and formation energy", "method": {"name": "r²SCAN", "program": "dft", "known_error": "On alloys and other crystals with few anions or none in our tests, it missed measured formation enthalpies by 0.05 eV per atom and volumes by 1.5% on average."}, "notes": ["A learned potential took the relaxation's first steps, and DFT finished it. No distortion of lower symmetry was looked for, except any that an order of spins or orbitals brings, so the crystal may be unstable against one.", "The hull is built from a list of measured and predicted phases of these elements, in the same method. Most of those were relaxed by a learned potential and then loosely by DFT, which in a few left the potential's cell as it was.", "In our tests the cohesive energies of 22 transition metals missed by 0.4 eV per atom on average, and a compound carries its elements' errors in proportion.", "The states at the Fermi level are averaged over about 0.1 eV.", "A label such as Ni1 counts that element's sites, in the structure's order.", "The formation energy is relative to fcc Ce, ferromagnetic fcc Ni and diamond Si.", "Our list of phases has no other structure of this formula, so none was compared.", "r²SCAN leaves the 4f electron of trivalent Ce at the Fermi level, which can make an insulator a metal. A partly filled 4f shell has several states in r²SCAN, and a calculation can end in one that is up to 0.1 eV per atom above the lowest."], "values": {"formation_energy_eV_per_atom": -0.556, "energy_above_hull_meV_per_atom": 0, "cohesive_energy_eV_per_atom": 5.1, "band_gap_eV": 0.0, "states_at_fermi_level_per_eV_per_atom": 0.79, "unenhanced_sommerfeld_coefficient_mJ_per_K2_per_mol_of_atoms": 1.87, "density_g_per_cm3": 8.25, "volume_Å3_per_atom": 13.52, "magnetic_order": "none", "list_of_orders": [{"order": "no moments", "energy_meV_per_magnetic_atom": -0.4}, {"order": "parallel spins (0.2 μB on Ce)", "energy_meV_per_magnetic_atom": 0}], "dimensions_of_bonding": 3, "is_polar": false, "nearest_neighbours_Å": {"Ni–Si": 2.38, "Ce–Ni": 2.73}, "neighbours": {"Ce": "14 Ni (2 at 2.73, 4 at 2.83 and 8 at 3.11 Å) and 4 Si at 3.21 Å", "Ni1": "2 Si at 2.38 Å, 6 Ni (4 at 2.46 and 2 at 2.52 Å) and 4 Ce at 3.11 Å", "Ni2": "2 Si at 2.39 Å, 7 Ni (4 at 2.46, 1 at 2.61 and 2 at 2.89 Å) and 3 Ce (1 at 2.73 and 2 at 2.83 Å)", "Si": "8 Ni (4 at 2.38 and 4 at 2.39 Å) and 4 Ce at 3.21 Å [icosahedron]"}, "shortest_distances_of_other_pairs_Å": {"Ce–Ce": 3.99, "Si–Si": 3.99}, "lowest_mixture_of_other_formulas": [{"formula": "Ce2Ni9Si", "space_group": "Cmmm", "share_of_atoms": 0.714, "formation_energy_eV_per_atom": -0.437, "structure_is_by_analogy": true}, {"formula": "CeNi2Si2", "space_group": "P4/nmm", "share_of_atoms": 0.179, "formation_energy_eV_per_atom": -0.823, "structure_is_by_analogy": true}, {"formula": "CeNi5Si3", "space_group": "Cmcm", "share_of_atoms": 0.107, "formation_energy_eV_per_atom": -0.686, "structure_is_from": "our own calculations"}], "energy_above_that_mixture_meV_per_atom": -23}, "structure": {"cell": {"a": 5.031, "b": 8.079, "c": 3.991}, "sites": [["Ce", "2a", 0, 0, 0], ["Ni", "4f", 0.25, 0.25, 0.5], ["Ni", "4i", 0, 0.3383, 0], ["Si", "2c", 0.5, 0, 0.5]], "relaxed_in": "r²SCAN", "before_relaxation": {"source": "a calculated one from the Materials Project", "space_group": "Cmmm", "cell": {"a": 5.027, "b": 8.07, "c": 4.002}, "sites": [["Ce", "2a", 0, 0, 0], ["Ni", "4f", 0.25, 0.25, 0.5], ["Ni", "4i", 0, 0.3381, 0], ["Si", "2c", 0.5, 0, 0.5]]}}, "notes_on_the_results": {"notes": ["The CeNi₂Si₂ in the mixture lies 16 meV per atom below a measured form, which is in space group I4/mmm (COD 1526699).", "The relaxed crystal is itself among the listed phases, one from the Materials Project, and the Materials Project or the COD lists a sample in its space group.", "This is the lowest state found from eight collinear starts. The list's distances and energies, per Ce, are from rougher runs with fewer k-points, on the structure relaxed from parallel spins. With the full k-points, and relaxed only where that promised a gain, this state lies 0.3 meV per Ce below parallel spins. Relaxing this order promised next to no gain, so its structure is the one to which the parallel start relaxed."]}, "run_times": {"relaxation_and_ground_state": ["r²SCAN single point, 12 runs: from 14 s (6 atoms, 360 k-points, light settings) to 2.3 min (6 atoms, 1,152 k-points, spin-polarised) on 4 vCPUs (AMD EPYC), summing to 9.7 min.", "r²SCAN single point, 3 runs (spin-polarised, light settings): from 29 s (12 atoms, 224 k-points) to 69 s (12 atoms, 210 k-points) on 16 vCPUs (AMD EPYC), summing to 2.6 min.", "r²SCAN relaxation, 2 runs (6 atoms, 504 k-points, spin-polarised, 6 steps): 54 to 78 s each on 16 vCPUs (AMD EPYC).", "r²SCAN single point with band energies (6 atoms, 576 k-points, bands at 428 k-points): 14 s on 16 vCPUs (AMD EPYC).", "Together these used 2.0 vCPU-hours."]}}